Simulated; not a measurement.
{"defect": "a vacancy of O", "place": "2.1 Å from the electrode's outer plane at interface 1", "stack": "amorphous Al₂O₃ between Ru(0001) electrodes", "series": ["A vacancy of O, in a stack of amorphous Al₂O₃ between Ru(0001) electrodes, by its depth", "A vacancy of O at the interface, for amorphous Al₂O₃ between electrodes, by the electrode"], "model": "The clean cell has 215 atoms and an area of 95 Å², with sides of 9.8 and 9.8 Å. It repeats the electrode and the oxide with no vacuum, so it's a shorted capacitor with two interfaces, whose outer planes of metal are 18.9 Å apart. The electrode is 5 atomic planes of hcp Ru(0001). It has r²SCAN's lattice. The oxide has its exact formula, with no further oxygen for the electrode. So thin a glass lies partly in layers along the electrodes. The learned potential PET-MAD melted the oxide and cooled it over 19 ps to its bulk's density, with springs that kept the electrode whole and the layers from mixing. r²SCAN took the lowest of 3 such stacks, tried 14 local disturbances on it (none of the last round lowered it by over 0.06 eV), and relaxed its atoms and period. It is one model, and a real interface has many structures. A barrier comes from a straight line through the oxide's inner potentials, extended towards the metal, though in a glass they can bend. ", "method": "Plane-wave PAW DFT, with waves that fade out about a cutoff of 510 eV and end at 561, a shifted 2×2×1 k-mesh and 0.2 eV of Gaussian smearing, extrapolated to none. The meta-GGA r²SCAN relaxed all the atoms. The screened hybrid HSE06, the meta-GGA LAK and the GGA PBEsol are single points on its structures. Each functional's last run had a search for lower electronic states, and a free spin unless a note says otherwise. A hybrid gives the oxide the widest gap of these, and is the least suited to the metal. The learned potential PET-MAD relaxed 11 starts at this site. r²SCAN relaxed 3 of the resulting forms. Before r²SCAN's lowest form was chosen, another learned potential relaxed 64 distortions of the best so far, which gave no new form to try. The lattice is the clean stack's. Every formation energy includes r²SCAN's step to a 4×4×1 mesh, which is −0.02 eV. The oxide's band edges are its bulk's in the same functional, lined up by the potential at its inner atoms. A glass's lie in the tails of its bands. The cell is neutral, so any charge on the defect comes from the electrodes, whose Fermi level sets it. Every value is for this cell's 10.5 × 10¹³ defects per cm², with no correction to a lone defect. Inside the oxide that density favours smaller charges, lowers a positive defect's levels and raises a negative one's. No value has vibrations or temperature.", "known_errors": "Against 10 measured barriers for electrons, in stacks with stoichiometric interfaces, HSE06 was 1.34 eV off on average (42% of their size), mostly too low. That failed our check, as it did no better between like cases than predicting no change. Against 8 measured barriers for electrons, in stacks with oxidised interfaces, HSE06 was 0.80 eV off on average (25% of their size), mostly too low. That failed our check, as it did no better between like cases than predicting no change. A defect's shift of the barrier had the measured sign in 9 of 9 cases in HSE06, as a median over sites, though 7 of those medians were under 0.1 eV. No formation energy or size of a shift was checked. Where this model's barriers differ from a real gate's, a defect inside the oxide can take another charge there, and its energy differs by about its charge times that. In r²SCAN, doubling the cell's area (at one k-point) lowered the formation energies of charged defects inside the oxide by 0.07 to 0.21 eV in HfO₂ (four cases, averaging 3.5% of their mean size) and by 0.4 to 0.5 eV in SiO₂ (three, 23%). It moved two in amorphous Al₂O₃ by −0.1 and +0.7 eV, the second of which had rebuilt the small cell's glass, and two at an interface by up to 0.06 eV. A harder search, from other random starts, agreed within 0.02 eV in 22 of 23 sampled cases, and lowered one O vacancy in a glass by 1.4 eV (23%). Both used only PET-MAD. Further starts from another learned potential lowered 5 of 50 cases by over 0.1 eV, by a median of 0.4 eV (19%) and up to 4.8, and the method says whether this case had those. No search annealed, so a lower form can still be missed, above all in a glass.", "notes": ["With a free spin HSE06 makes a false magnet of this electrode (0.30 μB on its average atom), so its values here have no spin."], "conventions": "A formation energy exchanges atoms with O₂ molecules. Edges and peaks count from the Fermi level, and the near atoms' places from the defect, with z rising through the oxide from interface 1 to 2. The barrier runs from the Fermi level to the oxide's conduction edge. The bands' shift fades towards a far electrode because the two are shorted. The barrier's shift follows that of the bands back to the nearer interface, and a positive one raises the electrode's effective work function. A peak is one in the density of Kohn–Sham states on the oxide's atoms near the defect, between −5 and +2.8 eV, and isn't a charge transition level. An orbital of both spins that lay wholly on those atoms would count as two states. The energy of moving this site's O atom elsewhere is the vacancy's formation energy plus that of the O in its new place, in a separate cell with r²SCAN's structure, so the two don't interact. A negative scavenging energy means that the electrode's interior would take it. An O that is added at the interface often takes another's site and pushes that one along it or into the oxide, so its energy depends on this model's structure.", "the_site_in_the_clean_stack_in_r²SCAN": [{"atom": "O103", "bonds_angstrom": ["Al 1.74", "Al 1.79", "Ru 2.11"], "bader_charge": -1.57}], "formation_energy_eV": {"HSE06": 3.6, "LAK": 3.93, "r²SCAN": 3.92, "PBEsol": 3.68}, "scavenging_energies_eV": {"between the electrode's inner atoms": {"HSE06": 4.7, "LAK": 4.95, "r²SCAN": 4.85, "PBEsol": 4.55}}, "moving_its_O_to_the_nearer_interface_eV": {"HSE06": 0.57, "LAK": 0.94, "r²SCAN": 0.8, "PBEsol": 0.72}, "shift_of_that_barrier_eV": {"HSE06": -0.51, "LAK": -0.51, "r²SCAN": -0.5, "PBEsol": -0.46}, "agreement_of_the_functionals": {"formation_energy": "the same sign in all, with a spread of 0.33 eV, or 9% of its mean size", "shift_of_the_barrier": "the same sign in all, with a spread of 0.05 eV, or 10% of its mean size"}, "relaxed_structure": {"r²SCAN": {"bonds_angstrom": {"Al137": {"O173": 1.8, "O197": 1.83, "O128": 1.86, "Ru72": 2.54}, "Al209": {"O135": 1.74, "O173": 1.77, "O149": 1.77, "O97": 1.78}, "Ru72": {"Al137": 2.54, "Ru55": 2.56, "Ru58": 2.63, "Ru59": 2.64, "Ru69": 2.66, "Ru73": 2.67, "Ru68": 2.69, "Ru75": 2.75, "Ru71": 2.75, "Ru61": 2.78}}, "distances_across_the_vacancy_angstrom": {"Al137–Al209": {"now": 3.05, "clean": 2.74}, "Al137–Ru72": {"now": 2.54, "clean": 2.97}, "Al209–Ru72": {"now": 3.98, "clean": 3.78}}, "broken_bonds_angstrom": {"Al115–O173": 2.97}, "largest_move_of_a_host_atom_angstrom": {"within 5 Å": 0.74, "beyond": 0.11}, "near_atoms_angstrom": {"Al137": [0.9, 1.28, 0.24], "O173": [0.5, 0.36, 1.74], "Al209": [-0.85, -0.78, 1.65], "Ru72": [-0.01, 0.55, -2.01], "O149": [-1.73, -2.11, 0.87], "Ru73": [-0.74, -2.02, -2.04], "O135": [-2.37, 0.05, 1.9], "Ru69": [1.81, -1.38, -2.03], "O128": [0.3, 2.99, 0.64], "O197": [2.7, 1.41, 0.53], "O201": [-2.41, 2.23, -0.15], "Ru61": [-2.71, -0.1], "O97": [-0.11, -1.73, 2.96], "Ru68": [2.6, 1.19, -2.02], "Al180": [1.09, -0.53, 3.44], "Al211": [-1.5, 3.27, 0.87], "Ru75": [-1.95, 2.5], "Ru71": [0.71, 3.21, -2.02], "Ru59": [-1.18, -0.51, -4.12], "Ru55": [1.44, 0.14, -4.08], "Ru58": [-0.42, 2.09, -4.1]}}}, "electrons": {"HSE06": {"those_edges_as_the_layer_of_defects_shifts_them_eV": {"valence": -3.24, "conduction": 2.2}, "peaks_that_it_adds_in_that_gap": "none found", "bader_electrons_gained_by_the_electrode": 1.16, "bader_charges": {"Al137": 2.35, "Al209": 2.56, "Ru72": -0.67}, "their_changes_from_the_clean_stack": {"Al137": -0.2, "Al209": -0.02, "Ru72": -0.82}, "shift_of_the_oxide's_bands_eV_by_distance_from_that_interface": {"5 Å": -0.22, "7 Å": -0.33, "10 Å": -0.27, "13 Å": -0.16, "15 Å": -0.08}}, "LAK": {"those_edges_as_the_layer_of_defects_shifts_them_eV": {"valence": -2.65, "conduction": 1.83}, "peaks_that_it_adds_in_that_gap": "none found", "bader_electrons_gained_by_the_electrode": 1.2, "bader_charges": {"Al137": 2.37, "Al209": 2.57, "Ru72": -0.71}, "their_changes_from_the_clean_stack": {"Al137": -0.19, "Al209": -0.02, "Ru72": -0.87}, "spin_on_the_near_atoms_muB": 0.01, "shift_of_the_oxide's_bands_eV_by_distance_from_that_interface": {"5 Å": -0.22, "7 Å": -0.33, "10 Å": -0.27, "13 Å": -0.16, "15 Å": -0.08}}, "r²SCAN": {"those_edges_as_the_layer_of_defects_shifts_them_eV": {"valence": -2.53, "conduction": 1.84}, "peaks_that_it_adds_in_that_gap": "none found", "bader_electrons_gained_by_the_electrode": 1.17, "bader_charges": {"Al137": 2.36, "Al209": 2.57, "Ru72": -0.68}, "their_changes_from_the_clean_stack": {"Al137": -0.2, "Al209": -0.02, "Ru72": -0.84}, "spin_on_the_near_atoms_muB": 0.0, "shift_of_the_oxide's_bands_eV_by_distance_from_that_interface": {"5 Å": -0.22, "7 Å": -0.32, "10 Å": -0.26, "13 Å": -0.16, "15 Å": -0.07}}, "PBEsol": {"those_edges_as_the_layer_of_defects_shifts_them_eV": {"valence": -2.19, "conduction": 1.43}, "peaks_that_it_adds_in_that_gap": "none found", "bader_electrons_gained_by_the_electrode": 1.06, "bader_charges": {"Al137": 2.26, "Al209": 2.51, "Ru72": -0.6}, "their_changes_from_the_clean_stack": {"Al137": -0.24, "Al209": -0.03, "Ru72": -0.75}, "spin_on_the_near_atoms_muB": 0.0, "shift_of_the_oxide's_bands_eV_by_distance_from_that_interface": {"5 Å": -0.2, "7 Å": -0.29, "10 Å": -0.24, "13 Å": -0.15, "15 Å": -0.07}}}, "run_times": ["search of the defect's forms with the learned potential PET-MAD, 3 runs (214 to 216 atoms): 182 to 510 s each on 16 vCPUs (AMD EPYC).", "relaxation with r²SCAN, 19 runs (214 to 216 atoms): 51 to 319 s each on 16 vCPUs (AMD EPYC, Intel Xeon).", "single point with r²SCAN, 8 runs (214 to 216 atoms): 232 to 992 s each on 16 vCPUs (AMD EPYC, Intel Xeon).", "relaxations with a learned potential, and not DFT, 3 runs (214 to 216 atoms): 6 to 10 s each on one shared H100.", "single point with HSE06, 4 runs (214 to 216 atoms): 44 to 897 s each on one H200.", "single point with HSE06 (215 atoms): 46 s on one H100.", "single point with LAK, 4 runs (214 to 216 atoms): 1,353 to 2,042 s each on 16 vCPUs (AMD EPYC).", "single point with PBEsol, 4 runs (214 to 216 atoms): 260 to 665 s each on 16 vCPUs (AMD EPYC).", "survey of an interstitial's places with the learned potential PET-MAD, 2 runs (216 atoms): 105 to 112 s each on 16 vCPUs (AMD EPYC)."]}